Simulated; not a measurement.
{"formula": "RbCaPO4", "space_group": "P2_1/m", "property": "electric field gradients and quadrupole couplings", "method": {"name": "r²SCAN", "program": "dft", "known_error": "In our tests on 74 crystals, 83 quadrupole couplings of various elements lay typically 10% from the measured ones, and within 25% four times in five, though small ones can be far off."}, "notes": ["The gradients are for atoms at rest. Vzz is the tensor's principal value of largest size. A coupling is the size of eQVzz/h, for the isotope's tabulated quadrupole moment Q (Stone, IAEA, INDC(NDS)-0833, 2021). A site's number counts its element's sites in the structure's order.", "The remaining notes are on the crystal's structure and ground state.", "The gap in r²SCAN is typically 20 to 30% too narrow, by our tests."], "structure": {"cell": {"a": 5.566, "b": 5.644, "c": 7.438, "beta": 107.2}, "sites": [["Rb", "2e", 0.1965, 0.25, 0.4316], ["Ca", "2e", 0.278, 0.25, 0.9596], ["P", "2e", 0.7292, 0.25, 0.835], ["O", "2e", 0.897, 0.25, 0.7037], ["O", "2e", 0.9001, 0.25, 0.041], ["O", "4f", 0.4473, 0.5315, 0.1955]], "relaxed_in": "r²SCAN", "starting_structure": "a calculated one from the Alexandria database"}, "values": {"sites": {"Rb": {"Vzz_1e21_V_per_m2": 3.22, "asymmetry": 0.7, "Vzz_axis": "at 66° to its shortest bond (to O)", "isotope": "87Rb", "quadrupole_coupling_size_MHz": 10.4, "highest_NQR_line_MHz": 5.61}, "Ca": {"Vzz_1e21_V_per_m2": 1.82, "asymmetry": 0.13, "isotope": "43Ca", "quadrupole_coupling_size_MHz": 1.79, "highest_NQR_line_MHz": 0.384}, "P": {"Vzz_1e21_V_per_m2": -0.95, "asymmetry": 0.54}, "O1": {"Vzz_1e21_V_per_m2": 7.8, "asymmetry": 0.07, "isotope": "17O", "quadrupole_coupling_size_MHz": 4.83, "highest_NQR_line_MHz": 1.45}, "O2": {"Vzz_1e21_V_per_m2": 7.3, "asymmetry": 0.05, "isotope": "17O", "quadrupole_coupling_size_MHz": 4.52, "highest_NQR_line_MHz": 1.35}, "O3": {"Vzz_1e21_V_per_m2": 7.41, "asymmetry": 0.1, "isotope": "17O", "quadrupole_coupling_size_MHz": 4.59, "highest_NQR_line_MHz": 1.37}}}, "ground_state": {"method": "r²SCAN", "program": "dft", "energy_above_hull_meV_per_atom": 0, "magnetic_order": "none"}, "run_times": {"this_property": ["r²SCAN single point with electric field gradients (14 atoms, 180 k-points): 33 s on 4 vCPUs (Intel Xeon)."]}}